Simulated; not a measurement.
{"formula": "Rb2NaLuBr6", "space_group": "Fm-3m", "property": "spin–orbit splittings at the band edges", "method": {"name": "r²SCAN with spin–orbit coupling", "program": "dft", "known_error": "In our tests on 11 semiconductors with no atom heavier than tellurium, r²SCAN's split-off energies were typically 5% under the measured ones (in Carrier and Wei, arXiv:cond-mat/0403409), while its gaps are usually too narrow, and its spin splittings have had only one test against measurement (Sakano et al., arXiv:1205.3005)."}, "notes": ["The bands, and so the gap, were made self-consistent with spin–orbit coupling, with no atom moved.", "The crystal has an inversion, which with time reversal keeps every level twofold, so no band's spins are split.", "The remaining notes are on the crystal's structure and ground state.", "The gap of a halide in r²SCAN+rVV10 is typically 25 to 35% too narrow, by our tests."], "values": {"r²SCAN_gap_without_the_coupling_eV": 4.97, "r²SCAN_gap_with_the_coupling_eV": 4.87, "valence_top_at": "Γ", "conduction_bottom_at": "Γ", "valence_spin_splitting_meV": 0, "valence_spin_splitting_coefficient_α_eV_Å": 0, "conduction_spin_splitting_meV": 0, "conduction_spin_splitting_coefficient_α_eV_Å": 0}, "structure": {"cell": {"a": 11.037}, "sites": [["Rb", "8c", 0.25, 0.25, 0.25], ["Na", "4a", 0, 0, 0], ["Lu", "4b", 0.5, 0.5, 0.5], ["Br", "24e", 0.2546, 0, 0]], "relaxed_in": "r²SCAN+rVV10", "starting_structure": "a calculated one from the Alexandria database"}, "ground_state": {"method": "r²SCAN+rVV10", "program": "dft", "energy_above_hull_meV_per_atom": 20, "magnetic_order": "none"}, "notes_on_the_results": {"notes": ["Without the coupling, the valence edge at Γ is a threefold level. With it, the second pair of levels there lies under 1 meV lower than the first, and the third 187 meV lower. The closest fit to one threefold level has a split-off energy of 187 meV. That doesn't count as a value, since without the coupling another level lies only 267 meV beyond it, and may be among those pairs.", "Without the coupling, the conduction edge isn't a threefold level that lies clear of the other bands, so it gets no split-off energy.", "The remaining notes are on the crystal's structure and ground state.", "The crystal lies 20 meV per atom above another structure of this formula, one from our own calculations in space group P2_1/c."]}, "run_times": {"this_property": ["r²SCAN single point, 2 runs (10 atoms): 4 s (3×3×3 k-mesh) and 10 s (5×5×5 k-mesh) on 4 vCPUs.", "r²SCAN single point with band energies, 2 runs (10 atoms, 3×3×3 k-mesh): 7 s (bands at 2 k-points) and 12 s (bands at 20 k-points) on 4 vCPUs (Intel Xeon).", "r²SCAN+SOC single point with band energies (10 atoms, 3×3×3 k-mesh, with a search for the band edges over many further k-points): 6 s on 16 vCPUs (AMD EPYC).", "Together these used 3.8 vCPU-minutes."]}}